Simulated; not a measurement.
{"formula": "TiNbS4", "space_group": "P2/m", "property": "electric field gradients and quadrupole couplings", "method": {"name": "r²SCAN+rVV10", "program": "dft", "known_error": "In our tests on 74 crystals, 83 quadrupole couplings of various elements lay typically 10% from the measured ones, and within 25% four times in five, though small ones can be far off."}, "notes": ["The gradients are for atoms at rest. Vzz is the tensor's principal value of largest size. A coupling is the size of eQVzz/h, for the isotope's tabulated quadrupole moment Q (Stone, IAEA, INDC(NDS)-0833, 2021). A site's number counts its element's sites in the structure's order."], "caution": "Some of these results are doubtful; see the notes after them.", "structure": {"cell": {"a": 5.878, "b": 3.383, "c": 6.293, "beta": 107.57}, "sites": [["Ti", "1a", 0, 0, 0], ["Nb", "1e", 0.5, 0.5, 0], ["S", "2m", 0.248, 0, 0.752], ["S", "2n", 0.2415, 0.5, 0.2426]], "relaxed_in": "r²SCAN+rVV10", "starting_structure": "a calculated one from the Alexandria database"}, "values": {"sites": {"Ti": {"Vzz_1e21_V_per_m2": -2.95, "asymmetry": 0.24, "isotope": "49Ti", "quadrupole_coupling_size_MHz": 17.6, "highest_NQR_line_MHz": 3.75}, "Nb": {"Vzz_1e21_V_per_m2": -5.75, "asymmetry": 0.18, "Vzz_axis": "at 60° to its shortest bond (to S)", "isotope": "93Nb", "quadrupole_coupling_size_MHz": 44.5, "highest_NQR_line_MHz": 7.4}, "S1": {"Vzz_1e21_V_per_m2": -1.64, "asymmetry": 0.29, "isotope": "33S", "quadrupole_coupling_size_MHz": 2.75, "highest_NQR_line_MHz": 1.4}, "S2": {"Vzz_1e21_V_per_m2": -1.67, "asymmetry": 0.37, "isotope": "33S", "quadrupole_coupling_size_MHz": 2.8, "highest_NQR_line_MHz": 1.43}}}, "ground_state": {"method": "r²SCAN+rVV10", "program": "dft", "energy_above_hull_meV_per_atom": 33, "magnetic_order": "none"}, "notes_on_the_results": {"notes": ["By Löwdin's projections, Nb's d orbitals hold 3.91 electrons, and dxy + dx²−y² − (dxz + dyz)/2 − dz² is −0.08, with z along the axis of Vzz. These counts move charge from anions to cations, so they compare only between sites with like neighbours, and to about 0.03 electron. A positive imbalance makes Vzz more positive, but uneven p orbitals, which aren't counted, often outweigh it.", "At Ti, S1 and S2, a coarser mesh of k-points may change the gradient by up to a quarter, or by 0.04 × 10²¹ V/m² where it is small.", "The remaining notes are on the crystal's structure and ground state.", "Another structure of this formula, one from the Materials Project in space group C2/m, lies 9 meV per atom below the crystal."]}, "run_times": {"this_property": ["r²SCAN+rVV10 single point with electric field gradients, 2 runs (6 atoms): 13 s (1,540 k-points) and 17 s (3,168 k-points) on 16 vCPUs (AMD EPYC).", "r²SCAN+rVV10 single point (6 atoms, 756 k-points): 9 s on 16 vCPUs (AMD EPYC).", "Together these used 10 vCPU-minutes."]}}